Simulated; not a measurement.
{"material": "amorphous Y₀.₇La₀.₃O₁.₀₉N₀.₂₇ on Si", "family": "amorphous insulators on silicon, germanium and other cubic channels", "design": {"channel": "Si", "host": "Y", "guest": "La", "share": 0.3, "nitrogen": 0.2}, "what": "one periodic stack of amorphous Y₀.₇La₀.₃O₁.₀₉N₀.₂₇ and Si(001), with two interfaces", "formula": "La14Y32N16O61Si88", "method": "A stack is periodic, with two abrupt interfaces on Si(001), and has no native oxide, interlayer, hydrogen or fixed charge. The insulator has just enough extra anions to take the electrons of the faces' cut bonds. The insulator was melted and quenched between the faces by the learned potential PET-MAD, with every mass set to 25 u, under restraints that keep the channel whole, its back bonds free of anions, the anions apart and the film unpolarised. Then r²SCAN relaxed it for up to about eight steps at one k-point, with the channel's inner planes held, and lined up the two sides by the potentials at their atoms. The insulator's edges are medians over 6 cells of the glass alone, which PET-MAD quenched and r²SCAN relaxed. They are from PBE0 with 1/ε∞ of exact exchange, in one snapshot of PET-MAD's zero-point and 300 K vibrations. The channel's edges are HSE06's at r²SCAN's lattice, with the valence edge raised as spin–orbit coupling raises r²SCAN's. The code is our DFT code, but for the channel's lattice and spin–orbit shift and the glass's ε∞, which are VASP's.", "check_against_measurements": {"summary": "This method failed its check, against internal photoemission from one group on 12 channels and photoemission from seven groups on silicon. Between channels, a change in the insulator's conduction edge over the channel's valence edge was 0.68 eV off (root mean square), where 0.5 was allowed and predicting no change gives 0.70. A change of insulator was 0.69 eV off for electrons, against 0.64, and 0.87 for holes, against 0.92. Without silica, both were about twice as far off as predicting no change. Against internal photoemission, the conduction edges of insulators other than silica lay 0.5 eV too low on silicon, on average, and 0.5 eV too high on germanium. Barriers for holes were 0.7 eV too high on average, and Al₂O₃'s and HfO₂'s on silicon 0.9 to 2.3 eV too high. Nine of the alloy channels weren't compared, SiGe among them. The channel's gap, which the barrier for electrons subtracts, is unchecked, as are the density, the permittivity and the bonds.", "properties": {}}, "caveats": ["The potential feels no long-range field, and it sets where the ions near the interface end up, and so the interface's dipole. Melting eight pairs again in r²SCAN moved their mean barriers by up to 0.7 eV, and the standard errors leave that out.", "A stack has a gap if r²SCAN gives it over 0.3 eV at its one k-point. The others are averaged in, and the mean is unsound if they are the majority.", "By our own rule, a cell is partly crystallised if its cations' strongest Bragg peak is over half a perfect crystal's. Glassy ones have 0.15 to 0.4 of it, and some lie between.", "The hybrid's gaps of these glasses can miss those of real films by about 2 eV either way. Silica's is 9.9 eV against a measured 8.9 (Afanas'ev and Stesmans, 2000)."], "against_photoemission": "This very pair wasn't compared. In the check's Y₂O₃ on Si, the insulator's conduction edge over the channel's valence edge is 0.13 eV below the median of 2 series of measurements (whose values span 0.4 eV), and the barrier for holes is 0.14 eV below the median of 2 series of measurements (whose values span 0.8 eV). Nitrogen moves the valence edge, and this design may miss by another amount.", "this_stack": {"electron_barrier_ev": 2.044, "hole_barrier_ev": 0.58, "r2scan_gap_at_one_k_point_ev": 0.01}, "mean_of_all_stacks": {"electron_barrier_ev": 1.374, "hole_barrier_ev": 1.248, "percent_with_a_gap": 70.0}, "partly_crystallised": false, "strongest_bragg_peak_of_the_cations": 0.271, "mean_atom_of_the_channel_faces": {"bonds_to_insulator_anions": 1.812, "bonds_to_insulator_cations": 0.0, "bonds_along_the_face": 0.125, "share_with_under_four_bonds": 0.062}, "largest_force_left_ev_angstrom": 0.136, "quench_ps": 13.8, "structure_from_learned_potential": {"lattice_angstrom": [[10.88, 0.0, 0.0], [0.0, 10.88, 0.0], [0.0, 0.0, 33.151]], "sites_fractional": [["Si", 0.0142, 0.0194, 0.4062], ["Si", 0.2371, 0.2214, 0.4098], ["Si", 0.9811, 0.4573, 0.4154], ["Si", 0.2878, 0.7737, 0.416], ["Si", 0.5024, 0.9858, 0.4064], ["Si", 0.7625, 0.2532, 0.4147], ["Si", 0.5214, 0.5213, 0.4087], ["Si", 0.7327, 0.7252, 0.4157], ["Si", 0.1286, 0.3704, 0.3707], ["Si", 0.3831, 0.1243, 0.3678], ["Si", 0.1304, 0.8677, 0.3729], ["Si", 0.3789, 0.6305, 0.3698], ["Si", 0.6327, 0.3734, 0.3706], ["Si", 0.8719, 0.1289, 0.3668], ["Si", 0.637, 0.8659, 0.3688], ["Si", 0.8785, 0.6153, 0.3753], ["Si", 0.0021, 0.2524, 0.3275], ["Si", 0.2499, 0.9969, 0.329], ["Si", 0.9998, 0.7454, 0.3317], ["Si", 0.2505, 0.5017, 0.33], ["Si", 0.5036, 0.2545, 0.3284], ["Si", 0.7509, 0.999, 0.3276], ["Si", 0.5018, 0.7516, 0.3275], ["Si", 0.7535, 0.502, 0.3294], ["Si", 0.125, 0.125, 0.2872], ["Si", 0.375, 0.375, 0.2872], ["Si", 0.125, 0.625, 0.2872], ["Si", 0.375, 0.875, 0.2872], ["Si", 0.625, 0.125, 0.2872], ["Si", 0.875, 0.375, 0.2872], ["Si", 0.625, 0.625, 0.2872], ["Si", 0.875, 0.875, 0.2872], ["Si", 0.0, 0.0, 0.2461], ["Si", 0.25, 0.25, 0.2461], ["Si", 0.0, 0.5, 0.2461], ["Si", 0.25, 0.75, 0.2461], ["Si", 0.5, 0.0, 0.2461], ["Si", 0.75, 0.25, 0.2461], ["Si", 0.5, 0.5, 0.2461], ["Si", 0.75, 0.75, 0.2461], ["Si", 0.125, 0.375, 0.2051], ["Si", 0.375, 0.125, 0.2051], ["Si", 0.125, 0.875, 0.2051], ["Si", 0.375, 0.625, 0.2051], ["Si", 0.625, 0.375, 0.2051], ["Si", 0.875, 0.125, 0.2051], ["Si", 0.625, 0.875, 0.2051], ["Si", 0.875, 0.625, 0.2051], ["Si", 0.0, 0.25, 0.1641], ["Si", 0.25, 0.0, 0.1641], ["Si", 0.0, 0.75, 0.1641], ["Si", 0.25, 0.5, 0.1641], ["Si", 0.5, 0.25, 0.1641], ["Si", 0.75, 0.0, 0.1641], ["Si", 0.5, 0.75, 0.1641], ["Si", 0.75, 0.5, 0.1641], ["Si", 0.125, 0.125, 0.1231], ["Si", 0.375, 0.375, 0.1231], ["Si", 0.125, 0.625, 0.1231], ["Si", 0.375, 0.875, 0.1231], ["Si", 0.625, 0.125, 0.1231], ["Si", 0.875, 0.375, 0.1231], ["Si", 0.625, 0.625, 0.1231], ["Si", 0.875, 0.875, 0.1231], ["Si", 0.9947, 0.0083, 0.0804], ["Si", 0.2464, 0.2546, 0.0812], ["Si", 0.9976, 0.504, 0.0833], ["Si", 0.2432, 0.7579, 0.0834], ["Si", 0.5013, 0.0008, 0.0827], ["Si", 0.7465, 0.2521, 0.0814], ["Si", 0.4983, 0.5032, 0.0811], ["Si", 0.7465, 0.7532, 0.0805], ["Si", 0.1194, 0.3853, 0.0404], ["Si", 0.3778, 0.1277, 0.0432], ["Si", 0.119, 0.88, 0.0408], ["Si", 0.3758, 0.6436, 0.0435], ["Si", 0.6187, 0.3733, 0.0393], ["Si", 0.8776, 0.1421, 0.0375], ["Si", 0.6246, 0.8832, 0.0387], ["Si", 0.8748, 0.6258, 0.0413], ["Si", 0.9513, 0.3177, 0.9948], ["Si", 0.2668, 0.9903, 0.0028], ["Si", 0.014, 0.7342, 0.9992], ["Si", 0.232, 0.5417, 0.0038], ["Si", 0.5086, 0.2257, 0.9946], ["Si", 0.7331, 0.0312, 0.9984], ["Si", 0.4679, 0.7889, 0.998], ["Si", 0.7815, 0.4679, 0.0038], ["O", 0.1743, 0.0599, 0.787], ["O", 0.8788, 0.35, 0.4259], ["Y", 0.3438, 0.0536, 0.9153], ["O", 0.3014, 0.9986, 0.6874], ["N", 0.9125, 0.4876, 0.5715], ["Y", 0.2753, 0.4927, 0.6012], ["Y", 0.8831, 0.4441, 0.7932], ["O", 0.3542, 0.0709, 0.8497], ["O", 0.0422, 0.8599, 0.6841], ["O", 0.2451, 0.2374, 0.8969], ["Y", 0.1598, 0.3763, 0.7082], ["N", 0.6982, 0.3683, 0.6487], ["O", 0.9554, 0.234, 0.8013], ["O", 0.4975, 0.912, 0.9012], ["Y", 0.7757, 0.4945, 0.7], ["Y", 0.9899, 0.0904, 0.7568], ["La", 0.668, 0.0456, 0.7557], ["La", 0.4961, 0.269, 0.4778], ["O", 0.6553, 0.871, 0.7175], ["O", 0.1231, 0.1215, 0.4192], ["O", 0.8703, 0.1058, 0.5195], ["O", 0.7754, 0.2332, 0.8791], ["O", 0.4647, 0.9589, 0.7648], ["O", 0.6242, 0.1301, 0.9887], ["O", 0.0492, 0.0734, 0.8651], ["O", 0.5417, 0.4045, 0.5256], ["La", 0.0086, 0.9809, 0.9299], ["N", 0.9965, 0.3121, 0.9466], ["Y", 0.5759, 0.8478, 0.5747], ["O", 0.2806, 0.7399, 0.4627], ["Y", 0.5169, 0.4244, 0.7575], ["N", 0.414, 0.8202, 0.536], ["Y", 0.4997, 0.0042, 0.6592], ["O", 0.5557, 0.027, 0.4508], ["Y", 0.3554, 0.7593, 0.9077], ["N", 0.6404, 0.6496, 0.5709], ["Y", 0.3193, 0.1048, 0.7402], ["O", 0.957, 0.7901, 0.9589], ["O", 0.565, 0.5613, 0.7061], ["Y", 0.765, 0.99, 0.4762], ["O", 0.8647, 0.8949, 0.879], ["Y", 0.0122, 0.3172, 0.6017], ["O", 0.4736, 0.6088, 0.7847], ["Y", 0.4882, 0.9157, 0.8312], ["La", 0.6868, 0.4305, 0.5765], ["La", 0.6937, 0.8224, 0.9141], ["N", 0.9871, 0.506, 0.6922], ["O", 0.902, 0.8158, 0.5946], ["N", 0.4699, 0.792, 0.6557], ["O", 0.1195, 0.1778, 0.713], ["Y", 0.0777, 0.5051, 0.521], ["O", 0.7241, 0.394, 0.7566], ["O", 0.0421, 0.489, 0.4576], ["Y", 0.8221, 0.4106, 0.9028], ["Y", 0.4856, 0.3139, 0.6646], ["O", 0.622, 0.4224, 0.8949], ["O", 0.9501, 0.9926, 0.449], ["O", 0.642, 0.0674, 0.8284], ["O", 0.8572, 0.6353, 0.7649], ["La", 0.562, 0.2347, 0.8678], ["O", 0.267, 0.5683, 0.5392], ["N", 0.3286, 0.7833, 0.8407], ["O", 0.2033, 0.0852, 0.9688], ["O", 0.2103, 0.9605, 0.6107], ["Y", 0.8571, 0.7508, 0.8215], ["Y", 0.7647, 0.1736, 0.6591], ["La", 0.0416, 0.6777, 0.7353], ["Y", 0.5119, 0.4872, 0.9438], ["O", 0.4545, 0.4696, 0.4484], ["N", 0.3635, 0.8907, 0.9786], ["N", 0.1337, 0.2984, 0.5482], ["O", 0.1307, 0.4968, 0.7717], ["O", 0.582, 0.1468, 0.6973], ["N", 0.9448, 0.1336, 0.6229], ["Y", 0.2629, 0.8007, 0.6652], ["Y", 0.8491, 0.0073, 0.5781], ["O", 0.514, 0.3734, 0.8209], ["O", 0.7831, 0.9812, 0.9557], ["O", 0.3849, 0.8955, 0.4198], ["O", 0.4512, 0.5909, 0.8925], ["O", 0.7709, 0.788, 0.4576], ["Y", 0.1694, 0.9097, 0.8363], ["Y", 0.4967, 0.7474, 0.7298], ["O", 0.8454, 0.0727, 0.71], ["N", 0.444, 0.2644, 0.9506], ["O", 0.7335, 0.5076, 0.9588], ["O", 0.4596, 0.4677, 0.6205], ["La", 0.4488, 0.6106, 0.5093], ["N", 0.189, 0.667, 0.6195], ["Y", 0.8482, 0.0802, 0.8449], ["O", 0.195, 0.0103, 0.5191], ["La", 0.2925, 0.1407, 0.5735], ["O", 0.6211, 0.6257, 0.4261], ["O", 0.4355, 0.1218, 0.5226], ["O", 0.2865, 0.2462, 0.4547], ["La", 0.9758, 0.6232, 0.6282], ["O", 0.6528, 0.7681, 0.845], ["O", 0.2982, 0.4873, 0.9636], ["La", 0.1906, 0.7983, 0.5584], ["Y", 0.5886, 0.5614, 0.8446], ["Y", 0.8325, 0.7134, 0.5412], ["O", 0.4318, 0.1661, 0.625], ["O", 0.0263, 0.6974, 0.5277], ["La", 0.1686, 0.2209, 0.8361], ["O", 0.0709, 0.7578, 0.806], ["N", 0.8209, 0.5404, 0.8486], ["O", 0.1266, 0.6382, 0.9878], ["O", 0.7721, 0.6633, 0.6608], ["La", 0.0638, 0.1609, 0.4955], ["Y", 0.2102, 0.2983, 0.9544], ["Y", 0.5735, 0.623, 0.6415], ["O", 0.7294, 0.8941, 0.5333], ["La", 0.8099, 0.8687, 0.6709], ["O", 0.2822, 0.7209, 0.731], ["Y", 0.2727, 0.6433, 0.7945], ["Y", 0.0996, 0.0444, 0.6599], ["N", 0.367, 0.3135, 0.7243], ["Y", 0.371, 0.955, 0.4908], ["O", 0.1764, 0.3595, 0.6397], ["O", 0.8656, 0.9604, 0.7901], ["O", 0.5225, 0.7068, 0.9605], ["O", 0.1991, 0.9048, 0.9054], ["N", 0.6861, 0.9964, 0.623]]}, "structure_after_r2scan": {"lattice_angstrom": [[10.88, 0.0, 0.0], [0.0, 10.88, 0.0], [0.0, 0.0, 33.151]], "sites_fractional": [["Si", 0.0098, 0.0179, 0.4059], ["Si", 0.233, 0.2188, 0.4105], ["Si", 0.9813, 0.4577, 0.4153], ["Si", 0.2871, 0.771, 0.416], ["Si", 0.5035, 0.9808, 0.4068], ["Si", 0.7606, 0.2539, 0.4169], ["Si", 0.5216, 0.5143, 0.4086], ["Si", 0.7307, 0.7217, 0.4132], ["Si", 0.1275, 0.3691, 0.3702], ["Si", 0.3829, 0.123, 0.3685], ["Si", 0.1298, 0.867, 0.3723], ["Si", 0.3764, 0.6256, 0.3697], ["Si", 0.6334, 0.3682, 0.3692], ["Si", 0.8672, 0.1305, 0.3669], ["Si", 0.6353, 0.8645, 0.3669], ["Si", 0.8802, 0.6149, 0.3736], ["Si", 0.0001, 0.2506, 0.3281], ["Si", 0.2499, 0.9967, 0.3296], ["Si", 0.0, 0.7461, 0.331], ["Si", 0.2491, 0.4998, 0.3297], ["Si", 0.502, 0.2526, 0.3283], ["Si", 0.7507, 0.9991, 0.3274], ["Si", 0.4989, 0.7487, 0.3279], ["Si", 0.7527, 0.5003, 0.3295], ["Si", 0.125, 0.125, 0.2872], ["Si", 0.375, 0.375, 0.2872], ["Si", 0.125, 0.625, 0.2872], ["Si", 0.375, 0.875, 0.2872], ["Si", 0.625, 0.125, 0.2872], ["Si", 0.875, 0.375, 0.2872], ["Si", 0.625, 0.625, 0.2872], ["Si", 0.875, 0.875, 0.2872], ["Si", 0.0, 0.0, 0.2461], ["Si", 0.25, 0.25, 0.2461], ["Si", 0.0, 0.5, 0.2461], ["Si", 0.25, 0.75, 0.2461], ["Si", 0.5, 0.0, 0.2461], ["Si", 0.75, 0.25, 0.2461], ["Si", 0.5, 0.5, 0.2461], ["Si", 0.75, 0.75, 0.2461], ["Si", 0.125, 0.375, 0.2051], ["Si", 0.375, 0.125, 0.2051], ["Si", 0.125, 0.875, 0.2051], ["Si", 0.375, 0.625, 0.2051], ["Si", 0.625, 0.375, 0.2051], ["Si", 0.875, 0.125, 0.2051], ["Si", 0.625, 0.875, 0.2051], ["Si", 0.875, 0.625, 0.2051], ["Si", 0.0, 0.25, 0.1641], ["Si", 0.25, 0.0, 0.1641], ["Si", 0.0, 0.75, 0.1641], ["Si", 0.25, 0.5, 0.1641], ["Si", 0.5, 0.25, 0.1641], ["Si", 0.75, 0.0, 0.1641], ["Si", 0.5, 0.75, 0.1641], ["Si", 0.75, 0.5, 0.1641], ["Si", 0.125, 0.125, 0.1231], ["Si", 0.375, 0.375, 0.1231], ["Si", 0.125, 0.625, 0.1231], ["Si", 0.375, 0.875, 0.1231], ["Si", 0.625, 0.125, 0.1231], ["Si", 0.875, 0.375, 0.1231], ["Si", 0.625, 0.625, 0.1231], ["Si", 0.875, 0.875, 0.1231], ["Si", 0.9947, 0.0068, 0.0806], ["Si", 0.2464, 0.2539, 0.0814], ["Si", 0.9983, 0.5032, 0.0834], ["Si", 0.2442, 0.7567, 0.0834], ["Si", 0.5033, 0.9983, 0.0825], ["Si", 0.7443, 0.251, 0.0815], ["Si", 0.498, 0.5018, 0.0811], ["Si", 0.748, 0.752, 0.0807], ["Si", 0.1176, 0.3813, 0.0406], ["Si", 0.3759, 0.1241, 0.0442], ["Si", 0.1172, 0.876, 0.0413], ["Si", 0.3737, 0.6385, 0.0436], ["Si", 0.613, 0.368, 0.0392], ["Si", 0.8734, 0.1373, 0.0384], ["Si", 0.6256, 0.8783, 0.0383], ["Si", 0.8737, 0.6232, 0.0415], ["Si", 0.9469, 0.3103, 0.997], ["Si", 0.2662, 0.9846, 0.0035], ["Si", 0.0133, 0.729, 0.9994], ["Si", 0.2297, 0.5355, 0.0038], ["Si", 0.5036, 0.2173, 0.9946], ["Si", 0.7318, 0.028, 0.9976], ["Si", 0.4683, 0.7811, 0.9983], ["Si", 0.7782, 0.4643, 0.0047], ["O", 0.1892, 0.0273, 0.7884], ["O", 0.8719, 0.358, 0.4239], ["Y", 0.3496, 0.0502, 0.9162], ["O", 0.3223, 0.9671, 0.6874], ["N", 0.9267, 0.4636, 0.5714], ["Y", 0.291, 0.4627, 0.6011], ["Y", 0.8519, 0.3872, 0.8035], ["O", 0.3823, 0.0819, 0.8516], ["O", 0.0581, 0.8303, 0.6863], ["O", 0.2293, 0.2196, 0.8978], ["Y", 0.1791, 0.3465, 0.7083], ["N", 0.7192, 0.3485, 0.649], ["O", 0.9734, 0.2121, 0.7969], ["O", 0.5016, 0.9046, 0.9023], ["Y", 0.7874, 0.4711, 0.7061], ["Y", 0.0073, 0.0604, 0.7558], ["La", 0.6834, 0.0278, 0.7544], ["La", 0.4934, 0.2515, 0.4792], ["O", 0.66, 0.8583, 0.7128], ["O", 0.1182, 0.1201, 0.4178], ["O", 0.8793, 0.0855, 0.5217], ["O", 0.7971, 0.2594, 0.8583], ["O", 0.4817, 0.9395, 0.7654], ["O", 0.6224, 0.1262, 0.9881], ["O", 0.0535, 0.0552, 0.8634], ["O", 0.5523, 0.3842, 0.5255], ["La", 0.0159, 0.9729, 0.9293], ["N", 0.9866, 0.3039, 0.9481], ["Y", 0.5883, 0.8192, 0.5778], ["O", 0.2798, 0.7386, 0.4626], ["Y", 0.5154, 0.4092, 0.7577], ["N", 0.4304, 0.7968, 0.5368], ["Y", 0.5235, 0.9752, 0.6606], ["O", 0.5612, 0.0166, 0.4508], ["Y", 0.3609, 0.7532, 0.9077], ["N", 0.6527, 0.6198, 0.5714], ["Y", 0.3324, 0.0738, 0.7402], ["O", 0.9534, 0.784, 0.9594], ["O", 0.5776, 0.5402, 0.708], ["Y", 0.7686, 0.9727, 0.4799], ["O", 0.872, 0.8824, 0.8791], ["Y", 0.0263, 0.2891, 0.6003], ["O", 0.4917, 0.6028, 0.7854], ["Y", 0.4965, 0.9075, 0.8323], ["La", 0.7035, 0.4039, 0.5761], ["La", 0.7032, 0.8127, 0.9143], ["N", 0.9987, 0.4716, 0.6954], ["O", 0.9156, 0.786, 0.5981], ["N", 0.488, 0.7667, 0.6485], ["O", 0.1409, 0.1461, 0.7133], ["Y", 0.0924, 0.4832, 0.5208], ["O", 0.7133, 0.3533, 0.7582], ["O", 0.0459, 0.4846, 0.4571], ["Y", 0.8196, 0.4051, 0.9042], ["Y", 0.5064, 0.2833, 0.6659], ["O", 0.6204, 0.4026, 0.8977], ["O", 0.9479, 0.9855, 0.4483], ["O", 0.6538, 0.0538, 0.8283], ["O", 0.8628, 0.5845, 0.7673], ["La", 0.5661, 0.2244, 0.8628], ["O", 0.2807, 0.5444, 0.5394], ["N", 0.3339, 0.778, 0.8409], ["O", 0.2009, 0.0766, 0.9697], ["O", 0.2219, 0.9283, 0.6119], ["Y", 0.8593, 0.715, 0.8223], ["Y", 0.7861, 0.1493, 0.6586], ["La", 0.0524, 0.6353, 0.7388], ["Y", 0.5079, 0.4752, 0.9447], ["O", 0.4611, 0.4586, 0.4484], ["N", 0.3656, 0.8864, 0.9807], ["N", 0.1503, 0.2735, 0.5482], ["O", 0.1849, 0.4804, 0.765], ["O", 0.6076, 0.1253, 0.6956], ["N", 0.9655, 0.1056, 0.6227], ["Y", 0.281, 0.7735, 0.6643], ["Y", 0.8663, 0.979, 0.579], ["O", 0.5084, 0.3722, 0.8217], ["O", 0.7855, 0.9835, 0.9547], ["O", 0.3864, 0.8897, 0.4183], ["O", 0.4477, 0.578, 0.8936], ["O", 0.7716, 0.784, 0.4543], ["Y", 0.1608, 0.8826, 0.8373], ["Y", 0.5125, 0.7303, 0.7309], ["O", 0.8659, 0.0465, 0.7088], ["N", 0.4339, 0.2507, 0.9511], ["O", 0.7307, 0.5043, 0.96], ["O", 0.473, 0.4391, 0.6229], ["La", 0.4678, 0.5886, 0.5121], ["N", 0.2012, 0.634, 0.6206], ["Y", 0.8575, 0.0641, 0.8424], ["O", 0.2054, 0.9818, 0.5209], ["La", 0.3061, 0.1091, 0.5764], ["O", 0.6208, 0.6212, 0.4232], ["O", 0.4406, 0.0999, 0.5227], ["O", 0.2807, 0.2418, 0.4554], ["La", 0.992, 0.5878, 0.6313], ["O", 0.655, 0.7569, 0.8463], ["O", 0.2947, 0.4774, 0.964], ["La", 0.2038, 0.7688, 0.5595], ["Y", 0.5854, 0.5541, 0.847], ["Y", 0.8483, 0.6846, 0.5456], ["O", 0.4469, 0.1374, 0.6266], ["O", 0.0386, 0.6728, 0.5281], ["La", 0.1815, 0.1997, 0.8338], ["O", 0.0718, 0.7265, 0.8068], ["N", 0.815, 0.5345, 0.8528], ["O", 0.1259, 0.6336, 0.9877], ["O", 0.7889, 0.6343, 0.665], ["La", 0.0768, 0.134, 0.4984], ["Y", 0.2043, 0.2894, 0.9543], ["Y", 0.5917, 0.5924, 0.6427], ["O", 0.7464, 0.8647, 0.535], ["La", 0.8298, 0.8417, 0.6705], ["O", 0.3073, 0.707, 0.7306], ["Y", 0.2946, 0.634, 0.7936], ["Y", 0.1146, 0.0129, 0.661], ["N", 0.3832, 0.2811, 0.7234], ["Y", 0.3804, 0.9291, 0.4921], ["O", 0.1816, 0.3396, 0.6396], ["O", 0.8749, 0.9451, 0.7899], ["O", 0.521, 0.6974, 0.9611], ["O", 0.2048, 0.8949, 0.9058], ["N", 0.7063, 0.9755, 0.6229]]}, "definitions": "The barrier for holes is the channel's valence edge less the insulator's, and that for electrons is the insulator's conduction edge less the channel's. By our own rule, the glass's valence edge passes over one filled level for every 20 anions, which in oxides usually puts it 0.2 to 0.7 eV under the highest, and with nitrogen can put it further. Its conduction edge passes over up to as many empty levels that are spread over fewer than ten atoms.", "run_times": ["r²SCAN and HSE06 on the channel's crystal in our DFT code (8 atoms): 26 s on 16 vCPUs (Intel Xeon).", "melt, quench and vibrations of the glass with PET-MAD, 6 runs (97 atoms): 1,737 to 1,925 s each on 4 vCPUs (AMD EPYC).", "r²SCAN relaxation of the glass in our DFT code, 6 runs (97 atoms): 160 to 676 s each on 16 vCPUs (AMD EPYC, Intel Xeon).", "levels of the glass in our DFT code, once with HSE06 and twice with dielectric-dependent PBE0, 6 runs (97 atoms): 251 to 641 s each on 16 vCPUs (AMD EPYC, Intel Xeon).", "melt and quench of the insulator on the channel with PET-MAD, 10 runs (211 atoms): 468 to 2,856 s each on 16 vCPUs (AMD EPYC, Intel Xeon).", "r²SCAN relaxation of the stack in our DFT code, 10 runs (211 atoms): 147 to 330 s each on 16 vCPUs (AMD EPYC, Intel Xeon)."]}